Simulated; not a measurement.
{"formula": "C17H18ClNO", "space_group": "P-1", "property": "relaxed structure and formation energy", "method": {"name": "r²SCAN+rVV10", "program": "dft", "known_error": "On molecular and organic crystals with hydrogen in our tests, none with a Hubbard U, it put 14 formation energies 0.1 eV per atom below their measured enthalpies, and made volumes 5% too small, on average. Its competing phases and elements may have used any of our builds. Put on one zero, their energies agreed within 0.13 meV per atom in nine of ten, but about one magnetic run in fifty ended in another state."}, "notes": ["DFT took every step of the relaxation. No distortion of lower symmetry was looked for, except any that an order of spins or orbitals brings, so the crystal may be unstable against one.", "The hull is built from a list of measured and predicted phases of these elements, in the same method. Most of those were relaxed by a learned potential and then loosely by DFT, which in a few left the potential's cell as it was.", "The formation energy leaves out zero-point energy, which matters with so much hydrogen.", "The cohesive energy is relative to free atoms, and not to free molecules.", "An organic compound can lie far above the hull and still keep, since its bonds change only over high barriers.", "The groups are judged by their atoms' distances, and leave out bonds to metals.", "A label such as C1 counts that element's sites, in the structure's order.", "The formation energy is relative to graphite, H₂ molecules, O₂ molecules, N₂ molecules and Cl₂ molecules.", "Our list of phases has no other structure of this formula, so none was compared.", "In a crystal of molecules, the gap in r²SCAN+rVV10 was typically 35 to 45% narrower than by G₀W₀ in our tests."], "values": {"formation_energy_eV_per_atom": -0.119, "energy_above_hull_meV_per_atom": 179, "cohesive_energy_eV_per_atom": 4.91, "band_gap_eV": 3.35, "gap_is_direct": false, "least_direct_gap_eV": 3.4, "density_g_per_cm3": 1.35, "volume_Å3_per_atom": 9.32, "magnetic_order": "none", "covalent_groups_of_non_metals_per_formula_unit": {"C17H18ClNO": 1}, "dimensions_of_bonding": 0, "is_polar": false, "nearest_neighbours_Å": {"C–H": 1.08, "C–O": 1.23, "C–N": 1.36, "C–C": 1.37, "C–Cl": 1.74}, "neighbours": {"C1, C2, C4, C5 and C11": "1 H at 1.08 to 1.09 Å and 2 C at 1.37 to 1.43 Å (C–C–C 107 to 120°)", "C3": "2 C at 1.39 Å (122° apart) and 1 Cl at 1.74 Å", "C6, C10 and C15": "3 H at 1.09 to 1.10 Å and 1 C at 1.48 to 1.53 Å", "C7, C12 and C17": "2 C at 1.37 to 1.48 Å and 1 N at 1.36 to 1.43 Å", "C8 and C16": "2 H at 1.09 to 1.10 Å (106 to 107° apart) and 2 C at 1.48 to 1.55 Å (C–C–C 110 to 116°)", "C9": "4 C (2 at 1.53, 1 at 1.54 and 1 at 1.55 Å)", "C13": "1 O at 1.23 Å and 2 C at 1.44 and 1.51 Å", "C14": "3 C (1 at 1.39, 1 at 1.43 and 1 at 1.44 Å)", "H1, H2, H3, H4, H5, H6, H7, H8, H9, H10, H11, H12, H13, H14, H15, H16, H17 and H18": "1 C at 1.08 to 1.10 Å", "O": "1 C at 1.23 Å", "N": "3 C (1 at 1.36, 1 at 1.40 and 1 at 1.43 Å)", "Cl": "1 C at 1.74 Å"}, "lowest_mixture_of_other_formulas": [{"formula": "CH4", "space_group": "I-43m", "share_of_atoms": 0.395, "formation_energy_eV_per_atom": -0.258, "structure_is_from": "the Materials Project"}, {"formula": "C", "share_of_atoms": 0.368}, {"formula": "NH4Cl", "space_group": "P-43m", "share_of_atoms": 0.158, "formation_energy_eV_per_atom": -0.706, "structure_is_from": "the Materials Project"}, {"formula": "H2O", "space_group": "R-3", "share_of_atoms": 0.079, "formation_energy_eV_per_atom": -1.067, "structure_is_from": "the Materials Project"}], "energy_above_that_mixture_meV_per_atom": 179}, "structure": {"cell": {"a": 8.159, "b": 8.998, "c": 10.036, "alpha": 83.77, "beta": 89.72, "gamma": 75.25}, "sites": [["C", "2i", 0.0176, 0.2508, 0.0333], ["C", "2i", 0.0112, 0.0782, 0.2355], ["C", "2i", 0.0845, 0.1139, 0.1152], ["C", "2i", 0.1344, 0.8189, 0.7262], ["C", "2i", 0.1284, 0.6474, 0.9278], ["C", "2i", 0.1739, 0.2255, 0.4892], ["C", "2i", 0.2045, 0.6833, 0.8086], ["C", "2i", 0.2391, 0.4278, 0.6188], ["C", "2i", 0.2992, 0.2582, 0.5874], ["C", "2i", 0.3094, 0.1488, 0.7166], ["C", "2i", 0.3617, 0.5229, 0.2377], ["C", "2i", 0.377, 0.4702, 0.6894], ["C", "2i", 0.3901, 0.7206, 0.4018], ["C", "2i", 0.4508, 0.598, 0.3193], ["C", "2i", 0.4614, 0.2977, 0.0903], ["C", "2i", 0.4746, 0.2319, 0.5231], ["C", "2i", 0.48, 0.412, 0.1813], ["H", "2i", 0.0467, 0.2452, 0.5302], ["H", "2i", 0.0772, 0.276, 0.9398], ["H", "2i", 0.0681, -0.028, 0.2984], ["H", "2i", 0.1242, 0.4435, 0.6785], ["H", "2i", 0.1918, 0.8426, 0.6312], ["H", "2i", 0.167, 0.2991, 0.3941], ["H", "2i", 0.183, 0.1563, 0.7563], ["H", "2i", 0.2127, 0.1051, 0.4675], ["H", "2i", 0.1852, 0.5413, 0.9906], ["H", "2i", 0.2038, 0.5047, 0.525], ["H", "2i", 0.226, 0.548, 0.224], ["H", "2i", 0.3278, 0.3011, 0.0788], ["H", "2i", 0.3622, 0.029, 0.6969], ["H", "2i", 0.3891, 0.1737, 0.7939], ["H", "2i", 0.4605, 0.2984, 0.4235], ["H", "2i", 0.4725, 0.8201, 0.8696], ["H", "2i", 0.4765, 0.8897, 0.4926], ["H", "2i", 0.512, 0.3203, -0.009], ["O", "2i", 0.2384, 0.7812, 0.416], ["N", "2i", 0.3599, 0.5822, 0.7732], ["Cl", "2i", 0.2643, 0.9836, 0.0659]], "relaxed_in": "r²SCAN+rVV10", "before_relaxation": {"source": "a measured one from the Crystallography Open Database", "space_group": "P-1", "cell": {"a": 8.236, "b": 9.003, "c": 10.781, "alpha": 82.2, "beta": 85.38, "gamma": 74.53}, "sites": [["C", "2i", 0.0061, 0.2346, 0.0344], ["C", "2i", 0.0284, 0.1005, 0.2405], ["C", "2i", 0.0888, 0.1178, 0.1192], ["C", "2i", 0.1194, 0.7976, 0.7226], ["C", "2i", 0.1412, 0.6644, 0.9286], ["C", "2i", 0.1697, 0.2383, 0.5107], ["C", "2i", 0.2042, 0.681, 0.8071], ["C", "2i", 0.2386, 0.4289, 0.633], ["C", "2i", 0.2945, 0.2618, 0.5985], ["C", "2i", 0.3024, 0.1454, 0.7161], ["C", "2i", 0.3662, 0.5352, 0.2486], ["C", "2i", 0.3765, 0.4661, 0.6923], ["C", "2i", 0.3959, 0.7279, 0.4008], ["C", "2i", 0.4544, 0.6061, 0.321], ["C", "2i", 0.4592, 0.309, 0.1121], ["C", "2i", 0.4699, 0.2356, 0.5312], ["C", "2i", 0.4809, 0.4224, 0.1936], ["H", "2i", 0.053, 0.262, 0.549], ["H", "2i", 0.056, 0.245, 0.951], ["H", "2i", 0.087, 0.02, 0.2983], ["H", "2i", 0.136, 0.444, 0.6872], ["H", "2i", 0.161, 0.807, 0.6408], ["H", "2i", 0.162, 0.31, 0.432], ["H", "2i", 0.188, 0.159, 0.756], ["H", "2i", 0.2, 0.133, 0.488], ["H", "2i", 0.202, 0.582, 0.985], ["H", "2i", 0.209, 0.501, 0.5588], ["H", "2i", 0.246, 0.56, 0.2408], ["H", "2i", 0.339, 0.311, 0.114], ["H", "2i", 0.343, 0.04, 0.692], ["H", "2i", 0.373, 0.162, 0.777], ["H", "2i", 0.461, 0.301, 0.4512], ["H", "2i", 0.484, 0.791, 0.853], ["H", "2i", 0.49, 0.876, 0.4897], ["H", "2i", 0.494, 0.337, 0.022], ["O", "2i", 0.2469, 0.7948, 0.4169], ["N", "2i", 0.36, 0.5777, 0.7702], ["Cl", "2i", 0.2739, 0.9892, 0.0719]]}}, "measured": ["Measured at 290 K: a = 8.236 Å, b = 9.003 Å, c = 10.781 Å, α = 82.20°, β = 85.38° and γ = 74.53° (Chopra et al., Acta Crystallographica E, 2005; COD 2206772). The relaxed volume is 7.1% smaller. In the measured cell, the relaxed fractional coordinates put every atom but H within 0.29 Å of its measured place, and every H within 0.50 Å. A measured place of H is often rough, above all where it was found with X-rays, which hardly see H and put it too near the atom that it is bonded to."], "notes_on_the_results": {"notes": ["Its volume ends 7% smaller and its cell's c ends 7% shorter than in the measured structure from which it began. The calculation leaves out thermal and zero-point expansion.", "The strongest bonds, judged by their lengths, form separate C₁₇H₁₈ONCl groups, and the shortest contact between those is H–H at 2.14 Å. Between atoms other than H it is C–O at 3.21 Å.", "Started from a learned potential's guess instead, DFT ends with 58 of the 76 atoms over 0.15 Å from the places that are given, by up to 0.67 Å for H, in a cell that is strained by up to 10%. That is 8 meV higher for all 76 atoms together, though on another k-mesh.", "No moments survive from a start with parallel spins.", "The band gap is indirect, from the zone-boundary point k = (0.5, 0.5, 0.5) to a point near k = (−0.2, 0.08, 0.13). The least direct gap lies at a point near k = (0.13, 0, −0.37). Here k is in the reciprocal axes of the conventional cell."]}, "run_times": {"relaxation_and_ground_state": ["The learned potential PET-MAD, first guess at the structure, which DFT may not use (76 atoms): 59 s on 4 vCPUs (AMD EPYC).", "r²SCAN+rVV10 single point, 2 runs (76 atoms, spin-polarised): 12 s (12 k-points) and 13 s (18 k-points) on 16 vCPUs (AMD EPYC).", "r²SCAN+rVV10 relaxation, 6 runs (76 atoms): from 14 s (18 k-points, 2 steps) to 61 s (18 k-points, 19 steps) on 16 vCPUs, summing to 3.7 min.", "r²SCAN+rVV10 single point with band energies, 2 runs (76 atoms, 18 k-points): 21 s (bands at 69 k-points) and 23 s (bands at 67 k-points) on 16 vCPUs (AMD EPYC).", "Together these used 82 vCPU-minutes."]}}